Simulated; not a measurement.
{"formula": "BeGeN2", "space_group": "Pna2_1", "property": "band gap", "method": {"name": "HSE06, without phonons or spin–orbit coupling, but for the values that name the coupling", "program": "dft"}, "values": {"band_gap_eV": 5.03, "gap_type": "direct", "valence_top_at": "Γ", "conduction_bottom_at": "Γ", "least_direct_gap_eV": 5.03, "band_gap_with_spin_orbit_eV": 5.03}, "measured": ["Measured on BeGeN2 (Pmc21): band gap 4.9 eV (powder, diffuse reflectance)."], "structure": {"cell": {"a": 5.144, "b": 5.906, "c": 4.837}, "sites": [["Be", "4a", 0.0803, 0.1251, 0], ["Ge", "4a", 0.09, 0.6245, -0.0002], ["N", "4a", 0.0739, 0.1171, 0.366], ["N", "4a", 0.0892, 0.6326, 0.3856]], "relaxed_in": "r²SCAN", "starting_structure": "a calculated one from the Materials Project"}, "ground_state": {"method": "r²SCAN", "program": "dft", "energy_above_hull_meV_per_atom": 0, "band_gap_eV": 4.14, "magnetic_order": "none"}, "notes_on_the_results": {"notes": ["Spin–orbit coupling doesn't change the gap in r²SCAN on this structure, and so is taken not to change HSE06's."], "on_the_method": {"known_error": "In our tests on crystals other than halides to which it gave 4 to 6 eV, HSE06 missed 14 measured band gaps by 0.4 eV on average, nearly always too narrow, and 28 edges of absorption by as much, either way."}}, "run_times": {"this_property": ["HSE06 single point (16 atoms, 36 k-points): 14 s on 16 vCPUs (AMD EPYC).", "r²SCAN+SOC single point with band energies (16 atoms, 72 k-points, with a search for the band edges): 70 s on 16 vCPUs (AMD EPYC).", "Together these used 22 vCPU-minutes.", "Of these, the runs added for a study of the band edges with spin–orbit coupling used 19 vCPU-minutes."]}}